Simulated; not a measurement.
{"formula": "MnNi", "space_group": "Pm-3m", "property": "relaxed structure and ground state", "method": {"name": "r²SCAN", "program": "dft", "in_general": "The crystal is relaxed with density functional theory in a plane-wave PAW code, using r²SCAN, a meta-GGA functional, with spin. DFT starts from a learned potential's guess (PET-MAD or PET-OMat) where that lies near the starting structure, and from the starting structure too where the guess goes far. A few collinear magnetic orders are tried wherever a moment survives, and the relaxation keeps the starting symmetry unless such an order lowers it. All this is at 0 K, for perfectly ordered crystals, without zero-point energy, spin–orbit coupling, a Hubbard U or long-range dispersion forces.", "caveats": ["In our tests r²SCAN made most magnetic metals' net moments too large, a few by over half. A weak moment can be several times too large, and even a large one may not be real."]}, "notes": ["In our tests r²SCAN made most magnetic metals' net moments too large, a few by over half. A weak moment can be several times too large, and even a large one may not be real."], "structure": {"cell": {"a": 2.921}, "sites": [["Mn", "1a", 0, 0, 0], ["Ni", "1b", 0.5, 0.5, 0.5]], "relaxed_in": "r²SCAN", "starting_structure": "a calculated one from the Open Quantum Materials Database", "before_relaxation": {"space_group": "P4/mmm", "cell": {"a": 2.703, "c": 3.289}, "sites": [["Mn", "1a", 0, 0, 0], ["Ni", "1d", 0.5, 0.5, 0.5]]}}, "values": {"volume_Å3_per_atom": 12.46, "density_g_per_cm3": 7.57, "formation_energy_eV_per_atom": -0.292, "cohesive_energy_eV_per_atom": 4.23, "band_gap_eV": 0.0, "magnetic_order": "ferromagnetic", "net_spin_moment_μB_per_formula_unit": 4.8, "largest_atomic_spin_moment_μB": 3.78}, "notes_on_the_results": {"notes": ["Relaxed MnNi: space group Pm-3m, 2 atoms in the primitive cell, 12.46 Å³ per atom, 7.57 g/cm³", "The crystal began in space group P4/mmm with 2 atoms in the primitive cell, and ended within 0.03 Å of this higher symmetry.", "Neighbours: Mn has 8 Ni at 2.53 Å and 6 Mn at 2.92 Å. Ni has 8 Mn at 2.53 Å and 6 Ni at 2.92 Å.", "DFT ends in this structure both from the starting structure and from a learned potential's guess.", "Formation energy: −0.292 eV per atom, from antiferromagnetic δ-Mn (space group Im-3m, lower in r²SCAN than its usual form) and ferromagnetic fcc Ni (space group Fm-3m).", "Cohesive energy: 4.23 eV per atom, from free atoms. The elements' own are Mn 3.23, Ni 4.65. The calculated values leave out spin–orbit coupling, which lowers the cohesive energy of this crystal by 0.04 eV per atom, to 4.19. That estimate has only the changes in the elements' own cohesive energies.", "Magnetism: ferromagnetic, with a net moment of 4.80 μB per formula unit (μ₀M = 2.247 T). The moments within atomic spheres, whose radii are about 0.4 of each atom's shortest bond and so grow with it, are Mn 3.78, Ni 1.01 μB.", "This is the lowest state found from 11 collinear starts. On the structure relaxed from parallel spins, rougher runs with fewer k-points give the states these energies in meV per Mn or Ni atom, by the share of Mn–Mn pairs that are opposed: parallel, 0; 1/6 at 2.92 Å, +79; half at 2.92 Å, +126; 2/3 at 2.92 Å, +138; all at 2.92 Å, +138. One opposed order ends in a cell of another shape, which differs from this one by a strain of up to 19%, and lies 16.7 meV per Mn or Ni atom above this state. That isn't a coupling of the spins, so the list's differences are counted instead. An order that turns over less often, as with two layers up and two down, or unevenly, as with one spin in four, lies closer to parallel spins, at +77 meV per Mn or Ni atom with the full k-points, but isn't counted as the best other state. At least one more order whose period is longer than the shortest in its direction lies closer too, and isn't counted either. The list leaves out further states, from +152 up.", "Band gap (r²SCAN): none, so it is a metal. The density of states at the Fermi level, averaged over about 0.1 eV, is 0.51 per eV per atom. Its spin polarisation is 40%, in favour of the minority spin. It isn't a half-metal: the minority spin has a gap of 0.37 eV, but the Fermi level lies 0.25 eV above it."]}, "run_times": {"this_calculation": ["The learned potential PET-OMat, first guess at the structure, which DFT may not use (2 atoms): 12 s on 4 vCPUs (AMD EPYC).", "r²SCAN single point, 16 runs (spin-polarised): from 4 s (2 atoms, 320 k-points) to 20 s (8 atoms, 864 k-points) on 4 vCPUs (AMD EPYC), summing to 1.9 min.", "r²SCAN single point (8 atoms, 500 k-points, spin-polarised, light settings): 16 s on 16 vCPUs (Intel Xeon).", "r²SCAN relaxation, 3 runs (2 atoms, spin-polarised): from 6 s (1,296 k-points, 4 steps) to 20 s (3,564 k-points, 10 steps) on 4 vCPUs (AMD EPYC), summing to 37 s.", "r²SCAN relaxation, 7 runs (spin-polarised): from 10 s (4 atoms, 800 k-points, 5 steps) to 71 s (8 atoms, 507 k-points, 11 steps) on 16 vCPUs (Intel Xeon), summing to 2.9 min.", "r²SCAN single point (2 atoms, 1,960 k-points, spin-polarised, light settings): 6 s on 4 vCPUs (AMD EPYC).", "r²SCAN single point with band energies, 3 runs (2 atoms, 8,192 k-points, spin-polarised): from 8 s (bands at 4 k-points) to 9 s (bands at 288 k-points) on 4 vCPUs (AMD EPYC), summing to 25 s.", "Together these used 64 vCPU-minutes."]}}